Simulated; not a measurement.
{"formula": "BiFe(SeO3)3", "space_group": "P2_12_12_1", "property": "refractive index and optical absorption", "method": {"name": "r²SCAN+U by independent particles, moved to HSE06's gap, without excitons, local fields, phonons or spin–orbit coupling", "program": "dft", "known_error": "We have no test on magnets, and in our tests on 54 other crystals with direct gaps over 1.2 eV, it missed the refractive index measured below the gap by 3% on average."}, "notes": ["In a magnet one shift for all transitions is crude, and those within an ion's own shell, which colour many such crystals, are missing. If p, d or f levels of Bi form a band edge, spin–orbit coupling mixes them, which can brighten a weak or forbidden transition, though not one that parity forbids.", "The onsets share the error of HSE06's gap. In our tests on 44 magnetic insulators of 3d metals, HSE06 missed the measured gap, mostly an edge of absorption, by 0.7 eV on average, and was usually too wide.", "Coordinates of k are in the reciprocal axes of the conventional cell.", "The remaining notes are on the crystal's structure and ground state.", "In our tests on oxides, the gap in r²SCAN with a U missed measured ones by 0.5 eV on average, and was about as often too wide as too narrow.", "r²SCAN+U can choose the wrong magnetic order, or give one to a crystal that really has none."], "values": {"refractive_index_at_long_wavelengths": 1.99, "electronic_permittivity": 3.97, "refractive_index_at_589_nm": 2.06, "refractive_index_at_589_nm_by_polarisation": {"along a": 2.04, "along b": 2.09, "along c": 2.03}, "birefringence_at_long_wavelengths": 0.048, "birefringence_at_589_nm": 0.054, "abbe_number": 21, "onset_of_direct_absorption_at_1_per_μm_eV": 3.64, "onset_above_band_gap_eV": 0.06, "onset_of_direct_absorption_at_10_per_μm_eV": 3.8, "direct_absorption_at_589_nm_per_μm": 0, "efficiency_of_an_ideal_solar_cell_0.5_μm_thick_by_direct_absorption_percent": 0.7}, "structure": {"cell": {"a": 7.634, "b": 8.765, "c": 12.76}, "sites": [["Bi", "4a", 0.2158, 0.2091, 0.4701], ["Fe", "4a", 0.2473, 0.7758, 0.6705], ["Se", "4a", 0.0649, 0.4488, 0.6754], ["Se", "4a", 0.0748, 0.9014, 0.2226], ["Se", "4a", 0.0912, 0.4091, 0.9567], ["O", "4a", 0.0355, 0.6393, 0.6703], ["O", "4a", 0.0462, 0.3974, 0.5445], ["O", "4a", 0.0572, 0.0754, 0.1657], ["O", "4a", 0.0839, 0.6066, 0.9559], ["O", "4a", 0.1228, 0.3787, 0.0859], ["O", "4a", 0.1304, 0.8898, 0.5526], ["O", "4a", 0.1369, 0.338, 0.2973], ["O", "4a", 0.144, 0.8976, 0.7904], ["O", "4a", 0.1786, 0.7918, 0.1314]], "relaxed_in": "r²SCAN+U (U = 2.5 eV on Fe)", "starting_structure": "a calculated one from the Materials Project"}, "ground_state": {"method": "r²SCAN+U", "program": "dft", "energy_above_hull_meV_per_atom": 0, "magnetic_order": "antiferromagnetic"}, "notes_on_the_results": {"notes": ["Every transition is moved up by 0.90 eV, which makes the least direct gap 3.64 eV, as in HSE06. The band gap in HSE06 is 3.58 eV, and without phonons nothing is absorbed between the two.", "The transition across r²SCAN+U's least direct gap, at a point near k = (0.21, 0.28, 0.06), is weak: its Kane energy 2|p|²/m is 0.09 eV, as a mean over polarisations (0.05 along a, 0.03 along b and 0.17 along c). The first transition at that point whose mean Kane energy is 1 eV or more lies 2.15 eV higher.", "Up to 11 eV, the mean ε₂, smoothed, has peaks of 1.5 at 4.7 eV and 4.7 at 6.7 eV."]}, "run_times": {"this_property": ["HSE06 single point with band energies (56 atoms, 8 k-points, bands at 1 k-point, spin-polarised): 3.2 min on 32 vCPUs (AMD EPYC).", "r²SCAN+U single point with independent-particle optics, 2 runs (56 atoms, 48 k-points, spin-polarised): 7.1 min (1 k-point for the optics, 110 empty bands) and 2.2 h (197 empty bands) on 16 vCPUs (AMD EPYC).", "Together these used 39 vCPU-hours."]}}